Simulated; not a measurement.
{"formula": "PuNi5", "space_group": "P6/mmm", "property": "orbital make-up of the electronic states", "method": {"name": "r²SCAN, with Löwdin's projections of the states", "program": "our DFT code", "known_error": "In our tests on 61 crystals, our DFT code and VASP agreed within 0.05 eV on a centre and 1 point on a share nine times in ten, but another choice of orbitals often changes a share by 10 to 60% of itself, and typically moves a centre by 0.1 eV, or by 0.3 for an early metal's d and 0.7 for a metal's p."}, "notes": ["Our DFT code projects the states on free atoms' orbitals, made orthogonal by Löwdin's method, and our own script averages over energy, so counts and shares are approximate.", "A shell's centre is the mean energy of the middle 80% of its filled states, over all its element's atoms, and its marks are the means around their 10% and 90% points. Its count includes its share of the bonds, so a formally empty shell has one too.", "Energies are from the Fermi level, and states are counted down to −12 eV, or −17 for Pu 6d. A shell may have gaps between its marks, so its centre is a mean and needn't be a level. Weight in a distant band can pull a mark far out, and the centre too.", "In reality the 5f states of Pu are much changed by spin–orbit coupling and by correlation, which are left out, so their figures are only a rough guide.", "Densities of states are of both spins, and are converged to about 5%, except beside narrow peaks and in dips. Those at the Fermi level are averaged over about 0.1 eV, so beside a steep edge they take in its tail.", "The rest of the states lies in shells that aren't named, such as most elements' outer s, or in no orbital, as between the atoms. Most metals' empty p shells aren't projected on, so their neighbours' counts and shares take in part of that weight.", "The d shell of Pu is wide enough to take in part of the neighbours' states, so its weight in the filled states and at the Fermi level can be too high.", "The remaining notes are on the crystal's structure and ground state.", "A partly filled 5f shell has several states in r²SCAN, and a calculation can end in one that is up to 0.1 eV per atom above the lowest, with another gap and another ranking of the magnetic orders. In our tests, r²SCAN's volumes for metals with moments on plutonium ran from 6% too small to 10% too large.", "The ground state's moments on plutonium are the spins alone, without the orbital moments that spin–orbit coupling brings. The real moments on plutonium, and their order, may be quite different, and in many such metals they vanish.", "DFT can miss strong correlation in the 5f bands of plutonium, so the real states at the Fermi level may be quite different.", "r²SCAN can give a metal moments that are too large, or that the real one lacks, and can choose the wrong order."], "values": {"filled_shells": {"Pu 6d": {"electrons_per_atom": 3.0, "centre_eV": -3.27, "lower_mark_eV": -5.6, "upper_mark_eV": -1.0}, "Pu 5f": {"electrons_per_atom": 5.3, "centre_eV": -1.21, "lower_mark_eV": -2.7, "upper_mark_eV": -0.4}, "Ni 3d": {"electrons_per_atom": 8.8, "centre_eV": -2.14, "lower_mark_eV": -3.8, "upper_mark_eV": -0.7}}, "states_at_the_fermi_level_per_eV_per_atom": 0.92, "mean_states_per_eV_per_atom_in_ranges_from_the_fermi_level": {"−1.5 to 0 eV": 2.23, "−0.3 to 0 eV": 0.94, "0 to 0.3 eV": 1.23, "0 to 1.5 eV": 0.79}, "shares_at_the_fermi_level_percent": {"Ni 3d": 53, "Pu 5f": 30, "Pu 6d": 6, "the rest": 11}, "states_at_the_fermi_level_per_eV_per_atom_of_its_element": {"Pu 6d": 0.32, "Pu 5f": 1.63, "Ni 3d": 0.59}}, "structure": {"cell": {"a": 4.858, "c": 3.911}, "sites": [["Pu", "1a", 0, 0, 0], ["Ni", "2c", "1/3", "2/3", 0], ["Ni", "3g", 0.5, 0, 0.5]], "relaxed_in": "r²SCAN", "starting_structure": "a measured one from the Crystallography Open Database"}, "ground_state": {"method": "r²SCAN", "program": "our DFT code", "energy_above_hull_meV_per_atom": 0, "magnetic_order": "ferrimagnetic"}, "notes_on_the_results": {"notes": ["Within 1.5 eV of the Fermi level the density of states, per eV and atom and averaged over about 0.1 eV, is highest (3.30) at −1.30 eV. Within 1.5 eV of the Fermi level it is lowest (0.33) at +0.85 eV."]}, "run_times": {"this_property": ["Our DFT code, r²SCAN single point with density of states (6 atoms, 9×9×9 k-mesh, 4,352-point k-mesh for the density of states, spin-polarised): 30 s on 16 vCPUs (AMD EPYC)."]}}